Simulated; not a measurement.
{"material": "amorphous Nb₀.₇Zr₀.₃O₂.₀₁N₀.₂₂ on GaN", "family": "amorphous insulators on GaN and silicon carbide", "design": {"channel": "GaN", "host": "Nb", "guest": "Zr", "share": 0.3, "nitrogen": 0.1}, "what": "one periodic stack of amorphous Nb₀.₇Zr₀.₃O₂.₀₁N₀.₂₂ and GaN(0001), with two interfaces", "formula": "Ga120Nb23Zr10H18N129O73", "method": "Quenched from the melt with the learned potential PET-MAD, and partly relaxed in r²SCAN with the channel's inner planes held. The barriers use this stack's line-up, HSE06 edges for the channel, and dielectric-dependent PBE0 edges for the vibrating glass. The channel is two mirrored halves, whose backs are capped with hydrogen and face each other across a gap.", "check_against_measurements": {"summary": "Barriers for holes were compared with 18 photoemission values from three groups, mostly of simple oxides on GaN. A change of insulator within one group's values was 0.63 eV off, against 1.03 eV for predicting no change, but among the metal oxides alone it was hardly better than predicting no change. Barriers for electrons failed the same check (1.6 eV off, no better than no change), and oxynitrides, the interface's own dipole and the other properties are unchecked.", "properties": {"barrier for holes": {"bar": "missed, with an error in a change of 0.63 eV, where 0.5 was allowed and predicting no change gives 1.03", "least_change_taken_as_resolved": "0.65 eV"}}, "failed": {"barrier for electrons": "an error in a change of 1.63 eV, against a bar of 0.50 and 1.60 for predicting no change"}}, "known_limit": "Against 12 measured cases on GaN and SiC, ten of this method's conduction edges were within about 0.8 eV, as often high as low. MgO's was about 3 eV too low, and that of an oxide of Al and Ti 1.5 eV too high. So a change in the barrier for electrons between insulators was no better than predicting none.", "caveats": ["By our own rule, a cell is partly crystallised if its cations' strongest Bragg peak is over half a perfect crystal's. Glassy ones have 0.15 to 0.4 of it, and some lie between.", "The hybrid's gaps of these glasses can miss those of real films by about 2 eV either way. Silica's is 9.9 eV against a measured 8.9 (Afanas'ev and Stesmans, 2000), and MgO's barriers on GaN are 2.3 eV for holes and 0.1 for electrons, against a measured 1.2 and 2.8 (Supardan and colleagues, 2019)."], "quench_ps": 13.8, "partly_crystallised": false, "strongest_bragg_peak_of_the_cations": 0.269, "barriers_ev": {"electrons": -0.12, "holes": 1.268}, "r2scan_gap_at_one_k_point_ev": 1.866, "largest_force_left_ev_angstrom": 0.121, "structure_from_learned_potential": {"lattice_angstrom": [[9.567, 5.524, 0.0], [-9.567, 5.524, 0.0], [0.0, 0.0, 46.954]], "sites_fractional": [["Ga", 0.9983, 0.502, 0.5998], ["Ga", 0.1651, 0.8327, 0.5976], ["Ga", 0.9983, 0.9994, 0.5969], ["Ga", 0.1665, 0.3339, 0.5976], ["Ga", 0.3335, 0.6665, 0.5974], ["Ga", 0.3285, 0.1651, 0.5951], ["Ga", 0.4996, 0.5006, 0.5964], ["Ga", 0.6644, 0.836, 0.5979], ["Ga", 0.4977, 0.0098, 0.5997], ["Ga", 0.6664, 0.3362, 0.5954], ["Ga", 0.8315, 0.6693, 0.5982], ["Ga", 0.837, 0.1711, 0.5984], ["N", 0.1652, 0.6645, 0.5839], ["N", 0.3312, 0.9996, 0.5834], ["N", 0.164, 0.1679, 0.5829], ["N", 0.3322, 0.5004, 0.5833], ["N", 0.4981, 0.8403, 0.5857], ["N", 0.4979, 0.3326, 0.5828], ["N", 0.6657, 0.6706, 0.584], ["N", 0.8311, 0.0015, 0.5844], ["N", 0.6683, 0.1683, 0.5845], ["N", 0.8338, 0.5028, 0.5838], ["N", 0.9986, 0.8327, 0.5838], ["N", 0.0017, 0.3378, 0.5842], ["Ga", 0.166, 0.6656, 0.5427], ["Ga", 0.3332, 0.9993, 0.5422], ["Ga", 0.1661, 0.1672, 0.5419], ["Ga", 0.3327, 0.4998, 0.5422], ["Ga", 0.4995, 0.8346, 0.5432], ["Ga", 0.4997, 0.3334, 0.5417], ["Ga", 0.667, 0.6674, 0.5425], ["Ga", 0.8331, 0.0004, 0.5427], ["Ga", 0.667, 0.1662, 0.5427], ["Ga", 0.8346, 0.5009, 0.5425], ["Ga", 1.0, 0.833, 0.5425], ["Ga", 0.0005, 0.3346, 0.5428], ["N", 0.0, 0.5, 0.5286], ["N", 0.1667, 0.8333, 0.5286], ["N", 0.0, 0.0, 0.5286], ["N", 0.1667, 0.3333, 0.5286], ["N", 0.3333, 0.6667, 0.5286], ["N", 0.3333, 0.1667, 0.5286], ["N", 0.5, 0.5, 0.5286], ["N", 0.6667, 0.8333, 0.5286], ["N", 0.5, 0.0, 0.5286], ["N", 0.6667, 0.3333, 0.5286], ["N", 0.8333, 0.6667, 0.5286], ["N", 0.8333, 0.1667, 0.5286], ["Ga", 0.0, 0.5, 0.4869], ["Ga", 0.1667, 0.8333, 0.4869], ["Ga", 0.0, 0.0, 0.4869], ["Ga", 0.1667, 0.3333, 0.4869], ["Ga", 0.3333, 0.6667, 0.4869], ["Ga", 0.3333, 0.1667, 0.4869], ["Ga", 0.5, 0.5, 0.4869], ["Ga", 0.6667, 0.8333, 0.4869], ["Ga", 0.5, 0.0, 0.4869], ["Ga", 0.6667, 0.3333, 0.4869], ["Ga", 0.8333, 0.6667, 0.4869], ["Ga", 0.8333, 0.1667, 0.4869], ["N", 0.1667, 0.6667, 0.4733], ["N", 0.3333, 1.0, 0.4733], ["N", 0.1667, 0.1667, 0.4733], ["N", 0.3333, 0.5, 0.4733], ["N", 0.5, 0.8333, 0.4733], ["N", 0.5, 0.3333, 0.4733], ["N", 0.6667, 0.6667, 0.4733], ["N", 0.8333, 1.0, 0.4733], ["N", 0.6667, 0.1667, 0.4733], ["N", 0.8333, 0.5, 0.4733], ["N", 0.0, 0.8333, 0.4733], ["N", 1.0, 0.3333, 0.4733], ["Ga", 0.1667, 0.6667, 0.4316], ["Ga", 0.3333, 1.0, 0.4316], ["Ga", 0.1667, 0.1667, 0.4316], ["Ga", 0.3333, 0.5, 0.4316], ["Ga", 0.5, 0.8333, 0.4316], ["Ga", 0.5, 0.3333, 0.4316], ["Ga", 0.6667, 0.6667, 0.4316], ["Ga", 0.8333, 1.0, 0.4316], ["Ga", 0.6667, 0.1667, 0.4316], ["Ga", 0.8333, 0.5, 0.4316], ["Ga", 0.0, 0.8333, 0.4316], ["Ga", 1.0, 0.3333, 0.4316], ["N", 0.0, 0.5, 0.418], ["N", 0.1667, 0.8333, 0.418], ["N", 0.0, 0.0, 0.418], ["N", 0.1667, 0.3333, 0.418], ["N", 0.3333, 0.6667, 0.418], ["N", 0.3333, 0.1667, 0.418], ["N", 0.5, 0.5, 0.418], ["N", 0.6667, 0.8333, 0.418], ["N", 0.5, 0.0, 0.418], ["N", 0.6667, 0.3333, 0.418], ["N", 0.8333, 0.6667, 0.418], ["N", 0.8333, 0.1667, 0.418], ["Ga", 0.0, 0.5, 0.3763], ["Ga", 0.1667, 0.8333, 0.3763], ["Ga", 0.0, 0.0, 0.3763], ["Ga", 0.1667, 0.3333, 0.3763], ["Ga", 0.3333, 0.6667, 0.3763], ["Ga", 0.3333, 0.1667, 0.3763], ["Ga", 0.5, 0.5, 0.3763], ["Ga", 0.6667, 0.8333, 0.3763], ["Ga", 0.5, 0.0, 0.3763], ["Ga", 0.6667, 0.3333, 0.3763], ["Ga", 0.8333, 0.6667, 0.3763], ["Ga", 0.8333, 0.1667, 0.3763], ["N", 0.1667, 0.6667, 0.3627], ["N", 0.3333, 1.0, 0.3627], ["N", 0.1667, 0.1667, 0.3627], ["N", 0.3333, 0.5, 0.3627], ["N", 0.5, 0.8333, 0.3627], ["N", 0.5, 0.3333, 0.3627], ["N", 0.6667, 0.6667, 0.3627], ["N", 0.8333, 1.0, 0.3627], ["N", 0.6667, 0.1667, 0.3627], ["N", 0.8333, 0.5, 0.3627], ["N", 0.0, 0.8333, 0.3627], ["N", 1.0, 0.3333, 0.3627], ["H", 0.3333, 1.0, 0.3409], ["H", 0.1667, 0.1667, 0.3409], ["H", 0.3333, 0.5, 0.3409], ["H", 0.5, 0.8333, 0.3409], ["H", 0.6667, 0.6667, 0.3409], ["H", 0.6667, 0.1667, 0.3409], ["H", 0.8333, 0.5, 0.3409], ["H", 0.0, 0.8333, 0.3409], ["H", 1.0, 0.3333, 0.3409], ["Ga", 0.0046, 0.5012, 0.9981], ["Ga", 0.1746, 0.8371, 0.9989], ["Ga", 0.0051, 0.003, 0.0029], ["Ga", 0.172, 0.336, 0.9988], ["Ga", 0.3383, 0.67, 0.9984], ["Ga", 0.3379, 0.1704, 0.0003], ["Ga", 0.5051, 0.5031, 0.999], ["Ga", 0.6727, 0.8337, 0.0014], ["Ga", 0.5052, 0.001, 0.0026], ["Ga", 0.6709, 0.3318, 0.0011], ["Ga", 0.8396, 0.665, 0.9993], ["Ga", 0.8333, 0.1631, 0.002], ["N", 0.1709, 0.6696, 0.0129], ["N", 0.3376, 0.0038, 0.014], ["N", 0.1719, 0.1714, 0.0143], ["N", 0.3384, 0.5036, 0.0135], ["N", 0.5047, 0.8328, 0.0141], ["N", 0.5053, 0.3364, 0.0131], ["N", 0.6734, 0.6657, 0.0134], ["N", 0.837, 0.9991, 0.0153], ["N", 0.6694, 0.1668, 0.0155], ["N", 0.8381, 0.4985, 0.0136], ["N", 0.0057, 0.8335, 0.0131], ["N", 0.0027, 0.3327, 0.0128], ["Ga", 0.1674, 0.6671, 0.0545], ["Ga", 0.3332, 0.0004, 0.0554], ["Ga", 0.1678, 0.1684, 0.0555], ["Ga", 0.3341, 0.5008, 0.0547], ["Ga", 0.5, 0.8323, 0.0554], ["Ga", 0.5007, 0.3341, 0.055], ["Ga", 0.6675, 0.6658, 0.055], ["Ga", 0.8334, 0.9998, 0.0562], ["Ga", 0.667, 0.1669, 0.0562], ["Ga", 0.8346, 0.4999, 0.055], ["Ga", 0.0009, 0.8326, 0.055], ["Ga", 0.001, 0.334, 0.0547], ["N", 0.0, 0.5, 0.0689], ["N", 0.1667, 0.8333, 0.0689], ["N", 0.0, 0.0, 0.0689], ["N", 0.1667, 0.3333, 0.0689], ["N", 0.3333, 0.6667, 0.0689], ["N", 0.3333, 0.1667, 0.0689], ["N", 0.5, 0.5, 0.0689], ["N", 0.6667, 0.8333, 0.0689], ["N", 0.5, 0.0, 0.0689], ["N", 0.6667, 0.3333, 0.0689], ["N", 0.8333, 0.6667, 0.0689], ["N", 0.8333, 0.1667, 0.0689], ["Ga", 0.0, 0.5, 0.1106], ["Ga", 0.1667, 0.8333, 0.1106], ["Ga", 0.0, 0.0, 0.1106], ["Ga", 0.1667, 0.3333, 0.1106], ["Ga", 0.3333, 0.6667, 0.1106], ["Ga", 0.3333, 0.1667, 0.1106], ["Ga", 0.5, 0.5, 0.1106], ["Ga", 0.6667, 0.8333, 0.1106], ["Ga", 0.5, 0.0, 0.1106], ["Ga", 0.6667, 0.3333, 0.1106], ["Ga", 0.8333, 0.6667, 0.1106], ["Ga", 0.8333, 0.1667, 0.1106], ["N", 0.1667, 0.6667, 0.1243], ["N", 0.3333, 1.0, 0.1243], ["N", 0.1667, 0.1667, 0.1243], ["N", 0.3333, 0.5, 0.1243], ["N", 0.5, 0.8333, 0.1243], ["N", 0.5, 0.3333, 0.1243], ["N", 0.6667, 0.6667, 0.1243], ["N", 0.8333, 1.0, 0.1243], ["N", 0.6667, 0.1667, 0.1243], ["N", 0.8333, 0.5, 0.1243], ["N", 0.0, 0.8333, 0.1243], ["N", 1.0, 0.3333, 0.1243], ["Ga", 0.1667, 0.6667, 0.1659], ["Ga", 0.3333, 1.0, 0.1659], ["Ga", 0.1667, 0.1667, 0.1659], ["Ga", 0.3333, 0.5, 0.1659], ["Ga", 0.5, 0.8333, 0.1659], ["Ga", 0.5, 0.3333, 0.1659], ["Ga", 0.6667, 0.6667, 0.1659], ["Ga", 0.8333, 1.0, 0.1659], ["Ga", 0.6667, 0.1667, 0.1659], ["Ga", 0.8333, 0.5, 0.1659], ["Ga", 0.0, 0.8333, 0.1659], ["Ga", 1.0, 0.3333, 0.1659], ["N", 0.0, 0.5, 0.1796], ["N", 0.1667, 0.8333, 0.1796], ["N", 0.0, 0.0, 0.1796], ["N", 0.1667, 0.3333, 0.1796], ["N", 0.3333, 0.6667, 0.1796], ["N", 0.3333, 0.1667, 0.1796], ["N", 0.5, 0.5, 0.1796], ["N", 0.6667, 0.8333, 0.1796], ["N", 0.5, 0.0, 0.1796], ["N", 0.6667, 0.3333, 0.1796], ["N", 0.8333, 0.6667, 0.1796], ["N", 0.8333, 0.1667, 0.1796], ["Ga", 0.0, 0.5, 0.2213], ["Ga", 0.1667, 0.8333, 0.2213], ["Ga", 0.0, 0.0, 0.2213], ["Ga", 0.1667, 0.3333, 0.2213], ["Ga", 0.3333, 0.6667, 0.2213], ["Ga", 0.3333, 0.1667, 0.2213], ["Ga", 0.5, 0.5, 0.2213], ["Ga", 0.6667, 0.8333, 0.2213], ["Ga", 0.5, 0.0, 0.2213], ["Ga", 0.6667, 0.3333, 0.2213], ["Ga", 0.8333, 0.6667, 0.2213], ["Ga", 0.8333, 0.1667, 0.2213], ["N", 0.1667, 0.6667, 0.2349], ["N", 0.3333, 1.0, 0.2349], ["N", 0.1667, 0.1667, 0.2349], ["N", 0.3333, 0.5, 0.2349], ["N", 0.5, 0.8333, 0.2349], ["N", 0.5, 0.3333, 0.2349], ["N", 0.6667, 0.6667, 0.2349], ["N", 0.8333, 1.0, 0.2349], ["N", 0.6667, 0.1667, 0.2349], ["N", 0.8333, 0.5, 0.2349], ["N", 0.0, 0.8333, 0.2349], ["N", 1.0, 0.3333, 0.2349], ["H", 0.3333, 1.0, 0.2566], ["H", 0.1667, 0.1667, 0.2566], ["H", 0.3333, 0.5, 0.2566], ["H", 0.5, 0.8333, 0.2566], ["H", 0.6667, 0.6667, 0.2566], ["H", 0.6667, 0.1667, 0.2566], ["H", 0.8333, 0.5, 0.2566], ["H", 0.0, 0.8333, 0.2566], ["H", 1.0, 0.3333, 0.2566], ["N", 0.2034, 0.3686, 0.9586], ["O", 0.8675, 0.2033, 0.637], ["O", 0.7709, 0.8356, 0.8062], ["O", 0.7721, 0.0802, 0.8752], ["O", 0.8339, 0.2701, 0.7373], ["Nb", 0.7593, 0.6348, 0.8135], ["O", 0.9323, 0.7507, 0.7943], ["O", 0.6117, 0.3294, 0.7424], ["O", 0.3307, 0.6459, 0.6371], ["O", 0.8258, 0.3677, 0.9141], ["Zr", 0.1439, 0.136, 0.6623], ["O", 0.8373, 0.0346, 0.7646], ["Zr", 0.8175, 0.9875, 0.8421], ["O", 0.3026, 0.5393, 0.7826], ["O", 0.3236, 0.185, 0.9611], ["O", 0.6388, 0.3793, 0.6861], ["N", 0.029, 0.5085, 0.9579], ["O", 0.0753, 0.7683, 0.8445], ["Zr", 0.8457, 0.9765, 0.936], ["O", 0.1682, 0.4848, 0.6793], ["N", 0.4256, 0.7938, 0.9086], ["O", 0.9619, 0.9394, 0.8566], ["O", 0.4628, 0.9774, 0.8592], ["O", 0.7754, 0.6657, 0.8509], ["N", 0.0548, 0.209, 0.8626], ["Zr", 0.1854, 0.6688, 0.6578], ["O", 0.3884, 0.7811, 0.7414], ["Zr", 0.349, 0.4698, 0.663], ["O", 0.5034, 0.5098, 0.9594], ["O", 0.7973, 0.6112, 0.9032], ["Nb", 0.5763, 0.9225, 0.8832], ["O", 0.5235, 0.8871, 0.7882], ["Nb", 0.76, 0.1506, 0.7671], ["O", 0.6551, 0.8454, 0.6376], ["N", 0.1552, 0.7189, 0.7786], ["O", 0.1824, 0.8147, 0.6354], ["O", 0.568, 0.5452, 0.8004], ["O", 0.0555, 0.7057, 0.9093], ["Nb", 0.454, 0.1555, 0.8811], ["O", 0.7853, 0.1101, 0.9642], ["O", 0.7683, 0.4675, 0.8128], ["O", 0.1029, 0.4401, 0.9016], ["O", 0.5024, 0.0787, 0.6374], ["O", 0.211, 0.8788, 0.9594], ["Nb", 0.9337, 0.9395, 0.7841], ["O", 0.3524, 0.0189, 0.8012], ["O", 0.5956, 0.2447, 0.8522], ["O", 0.0214, 0.1954, 0.6842], ["O", 0.6775, 0.3009, 0.9623], ["O", 0.3243, 0.0006, 0.7383], ["Zr", 0.9501, 0.7724, 0.8786], ["O", 0.961, 0.8842, 0.7457], ["O", 0.8175, 0.6521, 0.637], ["Nb", 0.3449, 0.3431, 0.9341], ["Zr", 0.4477, 0.1568, 0.7636], ["Nb", 0.9612, 0.2765, 0.8839], ["O", 0.6826, 0.8508, 0.9093], ["O", 0.8646, 0.6453, 0.9609], ["Zr", 0.5179, 0.6905, 0.9344], ["O", 0.1187, 0.9955, 0.8028], ["O", 0.6868, 0.8235, 0.9622], ["O", 0.971, 0.9104, 0.9134], ["Nb", 0.6335, 0.817, 0.6759], ["O", 0.0069, 0.0115, 0.9635], ["N", 0.9896, 0.5035, 0.6414], ["N", 0.2853, 0.3221, 0.8243], ["O", 0.2669, 0.8047, 0.6923], ["O", 0.5022, 0.6412, 0.6861], ["O", 0.9246, 0.6642, 0.6949], ["O", 0.3029, 0.9936, 0.9097], ["O", 0.6534, 0.3506, 0.6352], ["Nb", 0.1503, 0.1444, 0.8384], ["O", 0.4827, 0.4908, 0.6346], ["Nb", 0.4091, 0.9205, 0.7151], ["O", 0.891, 0.3528, 0.8541], ["O", 0.7053, 0.0864, 0.8236], ["Nb", 0.6759, 0.2656, 0.7133], ["Nb", 0.1574, 0.8344, 0.8089], ["O", 0.3481, 0.2949, 0.6779], ["Nb", 0.1795, 0.5089, 0.9394], ["N", 0.5674, 0.0815, 0.9111], ["Nb", 0.9008, 0.5697, 0.9286], ["Nb", 0.3247, 0.7217, 0.7795], ["Nb", 0.4989, 0.9869, 0.8174], ["Nb", 0.4906, 0.2194, 0.6572], ["O", 0.502, 0.1238, 0.6929], ["O", 0.0144, 0.0087, 0.6351], ["O", 0.1984, 0.1913, 0.9155], ["Zr", 0.8209, 0.5141, 0.6611], ["O", 0.8051, 0.8546, 0.6936], ["O", 0.5868, 0.0853, 0.741], ["O", 0.1142, 0.9792, 0.6914], ["O", 0.9755, 0.095, 0.8111], ["O", 0.5067, 0.9977, 0.9632], ["O", 0.8459, 0.3437, 0.6868], ["Nb", 0.3802, 0.9012, 0.9341], ["Nb", 0.7606, 0.3004, 0.8255], ["O", 0.2855, 0.114, 0.86], ["O", 0.1672, 0.3228, 0.6379], ["Nb", 0.9565, 0.8389, 0.7066], ["O", 0.3196, 0.7947, 0.8197], ["N", 0.3477, 0.6899, 0.9575], ["Zr", 0.1572, 0.0115, 0.9354], ["O", 0.6096, 0.8412, 0.8515], ["O", 0.8948, 0.1705, 0.9198], ["O", 0.3768, 0.507, 0.9142], ["O", 0.3621, 0.2811, 0.7681], ["O", 0.571, 0.9249, 0.6934], ["Nb", 0.7221, 0.2032, 0.9362], ["O", 0.8693, 0.2953, 0.7936], ["Nb", 0.985, 0.3238, 0.6653], ["O", 0.3213, 0.1613, 0.635], ["O", 0.4714, 0.2919, 0.9053], ["O", 0.6004, 0.1753, 0.7925], ["Nb", 0.3765, 0.4203, 0.7926]]}, "structure_after_r2scan": {"lattice_angstrom": [[9.567, 5.524, 0.0], [-9.567, 5.524, 0.0], [0.0, 0.0, 46.954]], "sites_fractional": [["Ga", 0.996, 0.5007, 0.5995], ["Ga", 0.164, 0.8322, 0.5974], ["Ga", 0.9987, 0.9992, 0.5973], ["Ga", 0.1644, 0.3329, 0.5977], ["Ga", 0.3311, 0.6648, 0.597], ["Ga", 0.3296, 0.1662, 0.5963], ["Ga", 0.4976, 0.4996, 0.597], ["Ga", 0.6642, 0.835, 0.5982], ["Ga", 0.4988, 0.0054, 0.5977], ["Ga", 0.6664, 0.3349, 0.5945], ["Ga", 0.8299, 0.6673, 0.5981], ["Ga", 0.8357, 0.1702, 0.5979], ["N", 0.1639, 0.6641, 0.5838], ["N", 0.3313, 0.0005, 0.5838], ["N", 0.1656, 0.168, 0.5835], ["N", 0.3304, 0.499, 0.5833], ["N", 0.4977, 0.8368, 0.5851], ["N", 0.4974, 0.3321, 0.5831], ["N", 0.6641, 0.6692, 0.5843], ["N", 0.831, 0.0007, 0.5846], ["N", 0.6678, 0.1671, 0.5837], ["N", 0.8328, 0.5021, 0.5835], ["N", 0.9971, 0.8318, 0.584], ["N", 0.0005, 0.3369, 0.5841], ["Ga", 0.1658, 0.6656, 0.5426], ["Ga", 0.333, 0.9998, 0.5423], ["Ga", 0.1666, 0.1673, 0.5422], ["Ga", 0.3325, 0.4995, 0.5423], ["Ga", 0.4996, 0.8338, 0.5428], ["Ga", 0.4993, 0.3333, 0.5419], ["Ga", 0.6667, 0.6672, 0.5426], ["Ga", 0.8331, 0.0002, 0.5428], ["Ga", 0.6672, 0.1663, 0.5422], ["Ga", 0.8346, 0.5011, 0.5422], ["Ga", 0.9996, 0.8329, 0.5425], ["Ga", 0.0006, 0.3346, 0.5427], ["N", 0.0, 0.5, 0.5286], ["N", 0.1667, 0.8333, 0.5286], ["N", 0.0, 0.0, 0.5286], ["N", 0.1667, 0.3333, 0.5286], ["N", 0.3333, 0.6667, 0.5286], ["N", 0.3333, 0.1667, 0.5286], ["N", 0.5, 0.5, 0.5286], ["N", 0.6667, 0.8333, 0.5286], ["N", 0.5, 0.0, 0.5286], ["N", 0.6667, 0.3333, 0.5286], ["N", 0.8333, 0.6667, 0.5286], ["N", 0.8333, 0.1667, 0.5286], ["Ga", 0.0, 0.5, 0.4869], ["Ga", 0.1667, 0.8333, 0.4869], ["Ga", 0.0, 0.0, 0.4869], ["Ga", 0.1667, 0.3333, 0.4869], ["Ga", 0.3333, 0.6667, 0.4869], ["Ga", 0.3333, 0.1667, 0.4869], ["Ga", 0.5, 0.5, 0.4869], ["Ga", 0.6667, 0.8333, 0.4869], ["Ga", 0.5, 0.0, 0.4869], ["Ga", 0.6667, 0.3333, 0.4869], ["Ga", 0.8333, 0.6667, 0.4869], ["Ga", 0.8333, 0.1667, 0.4869], ["N", 0.1667, 0.6667, 0.4733], ["N", 0.3333, 1.0, 0.4733], ["N", 0.1667, 0.1667, 0.4733], ["N", 0.3333, 0.5, 0.4733], ["N", 0.5, 0.8333, 0.4733], ["N", 0.5, 0.3333, 0.4733], ["N", 0.6667, 0.6667, 0.4733], ["N", 0.8333, 1.0, 0.4733], ["N", 0.6667, 0.1667, 0.4733], ["N", 0.8333, 0.5, 0.4733], ["N", 0.0, 0.8333, 0.4733], ["N", 1.0, 0.3333, 0.4733], ["Ga", 0.1667, 0.6667, 0.4316], ["Ga", 0.3333, 1.0, 0.4316], ["Ga", 0.1667, 0.1667, 0.4316], ["Ga", 0.3333, 0.5, 0.4316], ["Ga", 0.5, 0.8333, 0.4316], ["Ga", 0.5, 0.3333, 0.4316], ["Ga", 0.6667, 0.6667, 0.4316], ["Ga", 0.8333, 1.0, 0.4316], ["Ga", 0.6667, 0.1667, 0.4316], ["Ga", 0.8333, 0.5, 0.4316], ["Ga", 0.0, 0.8333, 0.4316], ["Ga", 1.0, 0.3333, 0.4316], ["N", 0.0, 0.5, 0.418], ["N", 0.1667, 0.8333, 0.418], ["N", 0.0, 0.0, 0.418], ["N", 0.1667, 0.3333, 0.418], ["N", 0.3333, 0.6667, 0.418], ["N", 0.3333, 0.1667, 0.418], ["N", 0.5, 0.5, 0.418], ["N", 0.6667, 0.8333, 0.418], ["N", 0.5, 0.0, 0.418], ["N", 0.6667, 0.3333, 0.418], ["N", 0.8333, 0.6667, 0.418], ["N", 0.8333, 0.1667, 0.418], ["Ga", 0.0, 0.5, 0.3763], ["Ga", 0.1667, 0.8333, 0.3763], ["Ga", 0.0, 0.0, 0.3763], ["Ga", 0.1667, 0.3333, 0.3763], ["Ga", 0.3333, 0.6667, 0.3763], ["Ga", 0.3333, 0.1667, 0.3763], ["Ga", 0.5, 0.5, 0.3763], ["Ga", 0.6667, 0.8333, 0.3763], ["Ga", 0.5, 0.0, 0.3763], ["Ga", 0.6667, 0.3333, 0.3763], ["Ga", 0.8333, 0.6667, 0.3763], ["Ga", 0.8333, 0.1667, 0.3763], ["N", 0.1667, 0.6667, 0.3627], ["N", 0.3333, 1.0, 0.3627], ["N", 0.1667, 0.1667, 0.3627], ["N", 0.3333, 0.5, 0.3627], ["N", 0.5, 0.8333, 0.3627], ["N", 0.5, 0.3333, 0.3627], ["N", 0.6667, 0.6667, 0.3627], ["N", 0.8333, 1.0, 0.3627], ["N", 0.6667, 0.1667, 0.3627], ["N", 0.8333, 0.5, 0.3627], ["N", 0.0, 0.8333, 0.3627], ["N", 1.0, 0.3333, 0.3627], ["H", 0.3333, 1.0, 0.3409], ["H", 0.1667, 0.1667, 0.3409], ["H", 0.3333, 0.5, 0.3409], ["H", 0.5, 0.8333, 0.3409], ["H", 0.6667, 0.6667, 0.3409], ["H", 0.6667, 0.1667, 0.3409], ["H", 0.8333, 0.5, 0.3409], ["H", 0.0, 0.8333, 0.3409], ["H", 1.0, 0.3333, 0.3409], ["Ga", 0.001, 0.4987, 0.9982], ["Ga", 0.1709, 0.8348, 0.9991], ["Ga", 0.0012, 0.0007, 0.0028], ["Ga", 0.1684, 0.3342, 0.9986], ["Ga", 0.3342, 0.6676, 0.9983], ["Ga", 0.3342, 0.1681, 0.9999], ["Ga", 0.5008, 0.5005, 0.9989], ["Ga", 0.6683, 0.8305, 0.0015], ["Ga", 0.5022, 0.9994, 0.0019], ["Ga", 0.6678, 0.3302, 0.001], ["Ga", 0.8359, 0.6622, 0.9994], ["Ga", 0.8298, 0.1608, 0.0021], ["N", 0.1674, 0.6675, 0.0129], ["N", 0.3351, 0.0021, 0.0136], ["N", 0.1686, 0.1692, 0.014], ["N", 0.3351, 0.5016, 0.0134], ["N", 0.5014, 0.8316, 0.0139], ["N", 0.5018, 0.3342, 0.0128], ["N", 0.6697, 0.6631, 0.0133], ["N", 0.8332, 0.9965, 0.0151], ["N", 0.6662, 0.1651, 0.0153], ["N", 0.835, 0.4964, 0.0136], ["N", 0.0023, 0.8315, 0.013], ["N", 0.9995, 0.3304, 0.0128], ["Ga", 0.1669, 0.6668, 0.0546], ["Ga", 0.3332, 0.0004, 0.0553], ["Ga", 0.1675, 0.1683, 0.0554], ["Ga", 0.3337, 0.5006, 0.0547], ["Ga", 0.4995, 0.8324, 0.0553], ["Ga", 0.5002, 0.3339, 0.0549], ["Ga", 0.667, 0.6655, 0.055], ["Ga", 0.833, 0.9995, 0.0562], ["Ga", 0.6665, 0.1667, 0.0561], ["Ga", 0.8342, 0.4996, 0.0551], ["Ga", 0.0004, 0.8323, 0.055], ["Ga", 0.0007, 0.3337, 0.0547], ["N", 0.0, 0.5, 0.0689], ["N", 0.1667, 0.8333, 0.0689], ["N", 0.0, 0.0, 0.0689], ["N", 0.1667, 0.3333, 0.0689], ["N", 0.3333, 0.6667, 0.0689], ["N", 0.3333, 0.1667, 0.0689], ["N", 0.5, 0.5, 0.0689], ["N", 0.6667, 0.8333, 0.0689], ["N", 0.5, 0.0, 0.0689], ["N", 0.6667, 0.3333, 0.0689], ["N", 0.8333, 0.6667, 0.0689], ["N", 0.8333, 0.1667, 0.0689], ["Ga", 0.0, 0.5, 0.1106], ["Ga", 0.1667, 0.8333, 0.1106], ["Ga", 0.0, 0.0, 0.1106], ["Ga", 0.1667, 0.3333, 0.1106], ["Ga", 0.3333, 0.6667, 0.1106], ["Ga", 0.3333, 0.1667, 0.1106], ["Ga", 0.5, 0.5, 0.1106], ["Ga", 0.6667, 0.8333, 0.1106], ["Ga", 0.5, 0.0, 0.1106], ["Ga", 0.6667, 0.3333, 0.1106], ["Ga", 0.8333, 0.6667, 0.1106], ["Ga", 0.8333, 0.1667, 0.1106], ["N", 0.1667, 0.6667, 0.1243], ["N", 0.3333, 1.0, 0.1243], ["N", 0.1667, 0.1667, 0.1243], ["N", 0.3333, 0.5, 0.1243], ["N", 0.5, 0.8333, 0.1243], ["N", 0.5, 0.3333, 0.1243], ["N", 0.6667, 0.6667, 0.1243], ["N", 0.8333, 1.0, 0.1243], ["N", 0.6667, 0.1667, 0.1243], ["N", 0.8333, 0.5, 0.1243], ["N", 0.0, 0.8333, 0.1243], ["N", 1.0, 0.3333, 0.1243], ["Ga", 0.1667, 0.6667, 0.1659], ["Ga", 0.3333, 1.0, 0.1659], ["Ga", 0.1667, 0.1667, 0.1659], ["Ga", 0.3333, 0.5, 0.1659], ["Ga", 0.5, 0.8333, 0.1659], ["Ga", 0.5, 0.3333, 0.1659], ["Ga", 0.6667, 0.6667, 0.1659], ["Ga", 0.8333, 1.0, 0.1659], ["Ga", 0.6667, 0.1667, 0.1659], ["Ga", 0.8333, 0.5, 0.1659], ["Ga", 0.0, 0.8333, 0.1659], ["Ga", 1.0, 0.3333, 0.1659], ["N", 0.0, 0.5, 0.1796], ["N", 0.1667, 0.8333, 0.1796], ["N", 0.0, 0.0, 0.1796], ["N", 0.1667, 0.3333, 0.1796], ["N", 0.3333, 0.6667, 0.1796], ["N", 0.3333, 0.1667, 0.1796], ["N", 0.5, 0.5, 0.1796], ["N", 0.6667, 0.8333, 0.1796], ["N", 0.5, 0.0, 0.1796], ["N", 0.6667, 0.3333, 0.1796], ["N", 0.8333, 0.6667, 0.1796], ["N", 0.8333, 0.1667, 0.1796], ["Ga", 0.0, 0.5, 0.2213], ["Ga", 0.1667, 0.8333, 0.2213], ["Ga", 0.0, 0.0, 0.2213], ["Ga", 0.1667, 0.3333, 0.2213], ["Ga", 0.3333, 0.6667, 0.2213], ["Ga", 0.3333, 0.1667, 0.2213], ["Ga", 0.5, 0.5, 0.2213], ["Ga", 0.6667, 0.8333, 0.2213], ["Ga", 0.5, 0.0, 0.2213], ["Ga", 0.6667, 0.3333, 0.2213], ["Ga", 0.8333, 0.6667, 0.2213], ["Ga", 0.8333, 0.1667, 0.2213], ["N", 0.1667, 0.6667, 0.2349], ["N", 0.3333, 1.0, 0.2349], ["N", 0.1667, 0.1667, 0.2349], ["N", 0.3333, 0.5, 0.2349], ["N", 0.5, 0.8333, 0.2349], ["N", 0.5, 0.3333, 0.2349], ["N", 0.6667, 0.6667, 0.2349], ["N", 0.8333, 1.0, 0.2349], ["N", 0.6667, 0.1667, 0.2349], ["N", 0.8333, 0.5, 0.2349], ["N", 0.0, 0.8333, 0.2349], ["N", 1.0, 0.3333, 0.2349], ["H", 0.3333, 1.0, 0.2566], ["H", 0.1667, 0.1667, 0.2566], ["H", 0.3333, 0.5, 0.2566], ["H", 0.5, 0.8333, 0.2566], ["H", 0.6667, 0.6667, 0.2566], ["H", 0.6667, 0.1667, 0.2566], ["H", 0.8333, 0.5, 0.2566], ["H", 0.0, 0.8333, 0.2566], ["H", 1.0, 0.3333, 0.2566], ["N", 0.1916, 0.3633, 0.9582], ["O", 0.8589, 0.2021, 0.6364], ["O", 0.7512, 0.8249, 0.8066], ["O", 0.7468, 0.0756, 0.8731], ["O", 0.819, 0.2575, 0.7386], ["Nb", 0.7353, 0.6287, 0.8149], ["O", 0.9099, 0.7378, 0.7951], ["O", 0.5957, 0.3165, 0.7422], ["O", 0.321, 0.6452, 0.6366], ["O", 0.8089, 0.3506, 0.9143], ["Zr", 0.1367, 0.1384, 0.6645], ["O", 0.8176, 0.0197, 0.7656], ["Zr", 0.804, 0.9848, 0.8421], ["O", 0.2737, 0.5192, 0.7833], ["O", 0.3143, 0.1792, 0.9606], ["O", 0.6295, 0.3642, 0.6856], ["N", 0.0157, 0.4997, 0.9577], ["O", 0.0489, 0.748, 0.8455], ["Zr", 0.8324, 0.9654, 0.9361], ["O", 0.1563, 0.4831, 0.6792], ["N", 0.405, 0.7836, 0.9081], ["O", 0.9418, 0.9247, 0.8568], ["O", 0.4435, 0.9637, 0.8585], ["O", 0.7508, 0.6563, 0.8521], ["N", 0.0241, 0.1904, 0.862], ["Zr", 0.1769, 0.6674, 0.6577], ["O", 0.3657, 0.7648, 0.7428], ["Zr", 0.3396, 0.472, 0.6632], ["O", 0.4915, 0.5027, 0.9592], ["O", 0.7757, 0.593, 0.9037], ["Nb", 0.5584, 0.9109, 0.883], ["O", 0.5004, 0.8657, 0.789], ["Nb", 0.7428, 0.1367, 0.7689], ["O", 0.6516, 0.8432, 0.638], ["N", 0.1303, 0.7048, 0.779], ["O", 0.1753, 0.8132, 0.6352], ["O", 0.5432, 0.5355, 0.802], ["O", 0.0327, 0.6856, 0.9091], ["Nb", 0.4391, 0.1423, 0.8811], ["O", 0.7799, 0.1075, 0.9643], ["O", 0.7448, 0.4595, 0.8137], ["O", 0.0868, 0.4257, 0.9019], ["O", 0.5091, 0.0611, 0.6366], ["O", 0.2022, 0.8733, 0.9595], ["Nb", 0.9179, 0.9256, 0.7849], ["O", 0.335, 0.9998, 0.8], ["O", 0.5759, 0.2296, 0.8518], ["O", 0.0021, 0.1846, 0.684], ["O", 0.6709, 0.3008, 0.9618], ["O", 0.3146, 0.9939, 0.7372], ["Zr", 0.9289, 0.7572, 0.8796], ["O", 0.9548, 0.88, 0.7469], ["O", 0.8085, 0.6417, 0.6367], ["Nb", 0.3344, 0.3357, 0.9335], ["Zr", 0.4297, 0.1453, 0.764], ["Nb", 0.9393, 0.2657, 0.8837], ["O", 0.6657, 0.8438, 0.9089], ["O", 0.8522, 0.6388, 0.9608], ["Zr", 0.5037, 0.6815, 0.9347], ["O", 0.1019, 0.9794, 0.8049], ["O", 0.6745, 0.816, 0.962], ["O", 0.9571, 0.8986, 0.9138], ["Nb", 0.6334, 0.8163, 0.6764], ["O", 0.9961, 0.0046, 0.9634], ["N", 0.9818, 0.4999, 0.6409], ["N", 0.2618, 0.3008, 0.8248], ["O", 0.2676, 0.8039, 0.6916], ["O", 0.4998, 0.642, 0.6856], ["O", 0.927, 0.6605, 0.6944], ["O", 0.284, 0.9793, 0.9094], ["O", 0.6566, 0.339, 0.6344], ["Nb", 0.1303, 0.1243, 0.8396], ["O", 0.4721, 0.4832, 0.6349], ["Nb", 0.4036, 0.9091, 0.7164], ["O", 0.8734, 0.3446, 0.8535], ["O", 0.6929, 0.0728, 0.8198], ["Nb", 0.6673, 0.2554, 0.7143], ["Nb", 0.1386, 0.8176, 0.8104], ["O", 0.3133, 0.3026, 0.682], ["Nb", 0.1651, 0.5008, 0.9391], ["N", 0.5479, 0.0692, 0.91], ["Nb", 0.8799, 0.5525, 0.9292], ["Nb", 0.2979, 0.7028, 0.7807], ["Nb", 0.4835, 0.9724, 0.8173], ["Nb", 0.5002, 0.1999, 0.6558], ["O", 0.5002, 0.1109, 0.6929], ["O", 0.0182, 0.0121, 0.6352], ["O", 0.1842, 0.1838, 0.9157], ["Zr", 0.8144, 0.5075, 0.6614], ["O", 0.8022, 0.8421, 0.6937], ["O", 0.5734, 0.0731, 0.7428], ["O", 0.1068, 0.9738, 0.6918], ["O", 0.962, 0.0835, 0.8109], ["O", 0.5056, 0.0017, 0.9622], ["O", 0.8384, 0.3359, 0.6874], ["Nb", 0.3688, 0.8957, 0.9339], ["Nb", 0.7435, 0.2962, 0.8248], ["O", 0.2664, 0.0959, 0.8604], ["O", 0.1572, 0.3209, 0.6378], ["Nb", 0.9544, 0.8317, 0.7076], ["O", 0.2971, 0.7776, 0.8203], ["N", 0.3381, 0.6838, 0.9574], ["Zr", 0.1451, 0.0043, 0.9356], ["O", 0.5927, 0.8346, 0.8506], ["O", 0.8682, 0.1488, 0.9182], ["O", 0.3682, 0.4991, 0.9134], ["O", 0.3471, 0.2719, 0.769], ["O", 0.5698, 0.9194, 0.696], ["Nb", 0.7023, 0.1877, 0.9371], ["O", 0.8525, 0.294, 0.7936], ["Nb", 0.9769, 0.3205, 0.665], ["O", 0.3337, 0.1661, 0.6373], ["O", 0.454, 0.28, 0.9049], ["O", 0.582, 0.1654, 0.7935], ["Nb", 0.354, 0.4066, 0.7936]]}, "definitions": "The barrier for holes is the channel's valence edge less the insulator's, and that for electrons is the insulator's conduction edge less the channel's. By our own rule, the glass's valence edge passes over one filled level for every 20 anions, which in oxides usually puts it 0.2 to 0.7 eV under the highest, and with nitrogen can put it further. Its conduction edge passes over up to as many empty levels that are spread over fewer than ten atoms.", "run_times": ["r²SCAN and HSE06 on the channel's crystal (4 atoms): 11 s on 16 vCPUs (Intel Xeon).", "melt, quench and vibrations of the glass with PET-MAD, 6 runs (97 atoms): 1,250 to 1,860 s each on 4 vCPUs (AMD EPYC, Intel Xeon).", "r²SCAN relaxation of the glass in the DFT code, 6 runs (97 atoms): 239 to 805 s each on 16 vCPUs (AMD EPYC, Intel Xeon).", "levels of the glass in the DFT code, once with HSE06 and twice with dielectric-dependent PBE0, 6 runs (97 atoms): 203 to 1,897 s each on 16 vCPUs (AMD EPYC, Intel Xeon).", "melt and quench of the insulator on the channel with PET-MAD, 10 runs (283 atoms): 736 to 1,772 s each on 16 vCPUs (AMD EPYC, Intel Xeon).", "r²SCAN relaxation of the stack in the DFT code, 10 runs (373 atoms): 384 to 785 s each on 16 vCPUs (AMD EPYC, Intel Xeon)."]}